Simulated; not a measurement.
{"formula": "Cs5IBr4", "space_group": "I4/mmm", "property": "band gap", "method": {"name": "HSE06, without phonons or spin–orbit coupling, but for the values that name the coupling", "program": "dft"}, "notes": ["The change that spin–orbit coupling makes to the gap is from HSE06 made self-consistent with it."], "structure": {"cell": {"a": 5.186, "c": 36.552}, "sites": [["Cs", "2a", 0, 0, 0], ["Cs", "4e", 0, 0, 0.2], ["Cs", "4e", 0, 0, 0.3965], ["I", "2b", 0, 0, 0.5], ["Br", "4e", 0, 0, 0.1009], ["Br", "4e", 0, 0, 0.2985]], "relaxed_in": "r²SCAN+rVV10", "starting_structure": "a calculated one from the Alexandria database"}, "values": {"band_gap_eV": 4.97, "gap_type": "direct", "valence_top_at": "Γ", "conduction_bottom_at": "Γ", "least_direct_gap_eV": 4.97, "band_gap_with_spin_orbit_eV": 4.62, "least_direct_gap_with_spin_orbit_eV": 4.62}, "ground_state": {"method": "r²SCAN+rVV10", "program": "dft", "energy_above_hull_meV_per_atom": 51, "band_gap_eV": 4.37, "band_gap_with_spin_orbit_eV": 4.05, "magnetic_order": "none"}, "notes_on_the_results": {"on_the_method": {"known_error": "In our tests on ten ionic halides to which it gave 4 to 6 eV, HSE06 was 1.1 to 2.6 eV narrower than the measured band gap."}}, "run_times": {"this_property": ["HSE06 single point with band energies (10 atoms, 25 k-points, bands at 4 k-points): 24 s on 16 vCPUs (Intel Xeon).", "HSE06 single point (10 atoms, 25 k-points): 13 s on 16 vCPUs (Intel Xeon).", "HSE06+SOC single point (10 atoms, 25 k-points): 87 s on 16 vCPUs (Intel Xeon).", "Together these used 33 vCPU-minutes."]}}